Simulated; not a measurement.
{"material": "amorphous SiO₂/largely crystalline HfO₂ with an oxide layer of 75% Ba and 25% Rb", "family": "dipole layers between amorphous silica and largely crystalline hafnia", "design": {"dopant": "Ba", "codopant": "Rb", "share": 25}, "added_cations_1e14_per_cm2": {"Ba": 5.44, "Rb": 1.81}, "method": "Learned potentials made this structure. NEP89 quenched the two films, and PET-MAD relaxed them, and then, with every mass set to 25 u, melted the middle of the stack at 5000 K, held it at 3200 K for 4.5 ps, cooled it to 1400 K in 9 ps and then to 100 K, and relaxed it. r²SCAN at 500 eV (PAW, Γ point, dipole correction) then relaxed it for up to 12 steps, towards 0.12 eV/Å. Atoms tagged 0 stayed where the potentials put them, and those tagged 2 moved as one body. The undoped stacks' and crystalline oxides' values were calculated beforehand in the DFT code, with the same PAW files. A threshold shift is the vacuum step of a blank, which is the same stack with a layer of HfO₂, less this stack's.", "check_against_measurements": "This method missed its check: for six elements, differences between mean shifts were 0.32 V off, where 0.25 was allowed and predicting no change gives 0.44. That supports a large change's direction, and not its size. The other quantities are unchecked. No measured shift was compared for Ba. No measured shift was compared for Rb.", "limits": "There is no silicon channel, gate metal or fixed charge, and the layer was put at the interface by hand. The potentials have no explicit long-range electrostatics. PET-MAD's energies favour large dipoles more than r²SCAN's do, so it probably exaggerates differences between layers. The slab's free faces can set its gap. The melt's height is fixed by an assumed volume for each oxide, which the added thickness mostly repeats.", "note": "This is one small glass. Its step scatters from glass to glass by 0.6 to 1.2 V, depending on the layer, so only the mean of many is a prediction. A state's shares are as the DFT code divides it among the atoms, and another division would give other shares.", "zero_of_the_shifts": "The blank only adds HfO₂ to HfO₂, which should shift nothing, yet its vacuum step lies 0.26 ± 0.05 V from that of the stack with no layer, for an unknown cause. So the zero of these shifts is unsure by about that much, and those from the blank were mostly more negative than the measured ones.", "threshold_shift_of_all_cells_V": {"mean": -1.419, "standard_error": 0.091, "cells": 123, "mean_from_the_stack_with_no_layer": -1.155}, "r2SCAN": {"vacuum_step_hafnia_less_silica_eV": 1.497, "slab_gap_eV": 2.765, "highest_filled_state_shares": {"O": 0.95, "Si": 0.0, "Hf": 0.05, "Rb": 0.0, "Ba": 0.0}, "lowest_empty_state_shares": {"O": 0.7, "Si": 0.25, "Hf": 0.0, "Rb": 0.0, "Ba": 0.04}, "threshold_shift_V": -2.99, "largest_force_left_eV_per_angstrom": 0.112, "dopants": {"Ba": {"effective_coordination_number": 4.42, "oxygen_bond_angstrom": 2.627, "share_of_its_oxygens_on_Si": 0.55, "share_of_its_oxygens_on_Hf": 0.45}, "Rb": {"effective_coordination_number": 5.94, "oxygen_bond_angstrom": 3.013, "share_of_its_oxygens_on_Si": 0.23, "share_of_its_oxygens_on_Hf": 0.77}}, "Si_O_Si_bridges": 44, "oxygens_on_one_Si": 8, "O_O_bonds": 0}, "HSE06_on_that_structure": {"vacuum_step_hafnia_less_silica_eV": 1.472, "slab_gap_eV": 3.71}, "structure_from_the_learned_potentials": {"cell_angstrom": [10.5, 10.5, 30.0], "elements": "O Si Si O O Si Si O O Si O O Si O O O O O Si O O O O O O O O O Si O O Si O O O Si Si O O O Si O O O Si O O Si O O Si Si Si O Si O O O O Si O O Si Si Si O Si Si O O O O Hf Hf O Hf Hf O O O Hf Hf O O O O O O O O O O Hf O O O Hf Hf Hf O O O O O O Hf O Hf O O O O O O O O O Hf Hf Hf O O O Hf O O O Hf O O Hf Hf Hf O O Hf O O Hf O O Hf O Hf Rb O O Ba O O Ba Ba Rb O Ba O Ba O Ba", "tags": "100010111110100100110000101010101110111100001000010111000110101000100110121112112212122212122221121221112221121211222221211111121211212222111122111111111111111", "positions_angstrom": [[8.582, 0.927, 12.261], [2.773, 7.508, 6.28], [5.548, 6.995, 7.084], [3.584, 1.217, 8.025], [2.229, 2.588, 12.858], [3.217, 6.475, 8.791], [10.351, 4.916, 10.77], [0.479, 2.15, 14.721], [4.512, 10.495, 10.249], [6.035, 10.45, 10.992], [7.767, 2.6, 9.385], [2.497, 7.604, 7.88], [1.427, 1.377, 13.689], [8.548, 8.969, 6.122], [0.393, 4.509, 6.859], [0.858, 8.368, 10.107], [6.854, 7.806, 7.596], [10.115, 5.268, 9.222], [3.954, 1.387, 9.583], [5.186, 6.486, 11.766], [9.142, 8.653, 8.693], [6.147, 5.694, 6.323], [2.276, 0.732, 5.893], [8.913, 0.657, 7.66], [1.217, 4.129, 10.967], [10.33, 0.14, 5.515], [0.636, 0.523, 12.503], [8.212, 4.478, 7.566], [9.804, 0.065, 11.705], [4.796, 1.503, 5.743], [9.218, 3.999, 11.432], [2.027, 4.667, 6.813], [2.998, 6.564, 10.391], [7.12, 1.006, 14.608], [5.165, 2.36, 9.991], [0.05, 9.358, 9.113], [6.311, 3.372, 9.574], [2.53, 0.411, 14.339], [6.028, 1.103, 12.133], [1.266, 8.094, 12.817], [6.69, 4.342, 7.023], [7.545, 0.778, 5.399], [4.416, 7.71, 6.128], [2.776, 3.269, 6.403], [7.291, 1.49, 13.131], [5.593, 3.934, 8.166], [2.401, 5.958, 5.845], [9.656, 5.201, 7.674], [9.346, 6.672, 7.064], [7.287, 3.139, 13.028], [8.824, 0.057, 6.127], [2.467, 3.203, 11.388], [0.295, 7.932, 11.603], [10.123, 0.151, 10.075], [1.202, 10.078, 6.22], [2.55, 5.073, 8.301], [4.798, 6.534, 8.445], [10.294, 6.374, 11.51], [2.652, 1.956, 10.356], [6.364, 1.635, 6.156], [6.737, 4.446, 10.703], [6.475, 1.238, 7.738], [7.744, 4.338, 12.058], [3.366, 1.736, 6.51], [7.773, 1.135, 8.722], [0.888, 9.844, 7.811], [3.75, 5.823, 11.723], [8.456, 7.984, 7.388], [6.737, 3.186, 5.911], [3.744, 4.193, 11.39], [7.238, 0.068, 9.856], [1.851, 8.677, 5.627], [4.42, 5.643, 20.358], [4.576, 2.179, 24.175], [0.955, 9.425, 18.93], [8.109, 3.815, 20.405], [1.308, 8.277, 20.512], [2.825, 1.031, 24.599], [3.875, 5.378, 18.468], [9.572, 2.492, 20.05], [2.823, 10.097, 23.072], [6.328, 10.095, 23.07], [2.777, 4.541, 20.924], [4.576, 3.432, 22.593], [6.068, 5.51, 16.631], [6.328, 8.722, 24.54], [9.826, 8.721, 24.551], [8.087, 8.684, 22.589], [4.315, 9.112, 18.38], [2.824, 6.283, 24.6], [5.573, 7.162, 19.568], [4.576, 0.708, 22.784], [9.823, 4.842, 23.076], [8.075, 5.96, 22.78], [6.327, 1.03, 24.598], [2.848, 9.811, 20.945], [8.278, 9.136, 20.249], [4.575, 7.43, 24.172], [0.323, 3.031, 16.572], [1.068, 8.684, 22.589], [8.078, 3.434, 22.592], [9.947, 10.09, 21.026], [6.337, 9.753, 20.851], [1.598, 1.832, 20.017], [1.075, 0.711, 22.783], [2.822, 4.843, 23.078], [4.574, 5.957, 22.786], [0.958, 3.624, 20.382], [6.232, 4.712, 20.931], [6.327, 3.472, 24.546], [6.993, 3.045, 18.765], [8.078, 0.711, 22.78], [9.77, 7.655, 20.464], [8.407, 5.244, 18.828], [1.074, 3.433, 22.596], [2.821, 8.723, 24.54], [6.325, 6.282, 24.599], [8.078, 2.178, 24.174], [6.325, 4.844, 23.075], [7.45, 4.319, 17.387], [4.577, 8.682, 22.589], [0.404, 1.258, 17.412], [1.815, 4.34, 16.016], [4.964, 7.248, 17.532], [3.085, 6.032, 13.164], [1.207, 6.637, 19.235], [9.809, 4.799, 20.991], [8.077, 7.43, 24.171], [0.211, 6.628, 16.856], [9.821, 3.47, 24.55], [10.496, 0.748, 19.362], [9.689, 6.794, 18.627], [1.072, 7.431, 24.173], [3.226, 7.282, 20.695], [9.822, 6.278, 24.601], [9.826, 10.092, 23.074], [9.825, 1.027, 24.601], [1.073, 5.958, 22.785], [4.545, 8.841, 20.36], [0.861, 4.076, 18.384], [3.153, 7.122, 16.616], [1.996, 5.707, 17.581], [2.825, 3.472, 24.551], [1.075, 2.177, 24.178], [4.168, 3.241, 14.742], [7.789, 5.745, 12.773], [8.235, 8.123, 18.436], [7.229, 7.246, 10.617], [8.539, 0.153, 18.998], [5.838, 8.294, 16.13], [0.753, 5.961, 14.292], [2.274, 9.663, 16.815], [4.402, 1.97, 20.191], [6.068, 9.058, 11.737], [5.936, 6.68, 14.242], [9.491, 8.931, 11.848], [3.463, 9.176, 12.573], [8.988, 3.734, 16.309], [7.35, 10.226, 16.811]]}, "structure_after_r2SCAN": {"cell_angstrom": [10.5, 10.5, 30.0], "elements": "O Si Si O O Si Si O O Si O O Si O O O O O Si O O O O O O O O O Si O O Si O O O Si Si O O O Si O O O Si O O Si O O Si Si Si O Si O O O O Si O O Si Si Si O Si Si O O O O Hf Hf O Hf Hf O O O Hf Hf O O O O O O O O O O Hf O O O Hf Hf Hf O O O O O O Hf O Hf O O O O O O O O O Hf Hf Hf O O O Hf O O O Hf O O Hf Hf Hf O O Hf O O Hf O O Hf O Hf Rb O O Ba O O Ba Ba Rb O Ba O Ba O Ba", "tags": "100010111110100100110000101010101110111100001000010111000110101000100110121112112212122212122221121221112221121211222221211111121211212222111122111111111111111", "positions_angstrom": [[8.65, 0.889, 12.32], [2.773, 7.508, 6.28], [5.548, 6.995, 7.084], [3.584, 1.217, 8.025], [2.347, 2.553, 12.832], [3.217, 6.475, 8.791], [10.376, 4.922, 10.771], [0.494, 1.977, 14.572], [4.505, 10.492, 10.249], [6.03, 10.458, 10.97], [7.772, 2.603, 9.367], [2.497, 7.604, 7.88], [1.534, 1.29, 13.593], [8.548, 8.969, 6.122], [0.393, 4.509, 6.859], [0.864, 8.372, 10.104], [6.854, 7.806, 7.596], [10.115, 5.268, 9.222], [3.945, 1.377, 9.588], [5.2, 6.507, 11.666], [9.142, 8.653, 8.693], [6.147, 5.694, 6.323], [2.276, 0.732, 5.893], [8.913, 0.657, 7.66], [1.239, 4.143, 11.012], [10.33, 0.14, 5.515], [0.762, 0.477, 12.369], [8.212, 4.478, 7.566], [9.86, 0.055, 11.699], [4.796, 1.503, 5.743], [9.243, 3.985, 11.401], [2.027, 4.667, 6.813], [2.974, 6.572, 10.375], [7.026, 0.971, 14.591], [5.173, 2.338, 9.969], [0.05, 9.358, 9.113], [6.309, 3.363, 9.578], [2.652, 0.343, 14.25], [6.092, 1.136, 12.075], [1.321, 8.032, 12.844], [6.69, 4.342, 7.023], [7.545, 0.778, 5.399], [4.416, 7.71, 6.128], [2.776, 3.269, 6.403], [7.322, 1.46, 13.13], [5.593, 3.934, 8.166], [2.401, 5.958, 5.845], [9.656, 5.201, 7.674], [9.346, 6.672, 7.064], [7.35, 3.111, 13.033], [8.824, 0.057, 6.127], [2.51, 3.209, 11.376], [0.358, 7.924, 11.624], [10.094, 0.15, 10.052], [1.202, 10.078, 6.22], [2.55, 5.073, 8.301], [4.798, 6.534, 8.445], [10.309, 6.379, 11.494], [2.637, 1.998, 10.296], [6.364, 1.635, 6.156], [6.745, 4.421, 10.711], [6.475, 1.238, 7.738], [7.778, 4.304, 12.047], [3.366, 1.736, 6.51], [7.773, 1.135, 8.722], [0.888, 9.844, 7.811], [3.781, 5.814, 11.651], [8.456, 7.984, 7.388], [6.737, 3.186, 5.911], [3.782, 4.201, 11.286], [7.24, 0.061, 9.834], [1.851, 8.677, 5.627], [4.492, 5.31, 20.244], [4.642, 1.826, 24.017], [0.999, 9.081, 18.768], [8.176, 3.459, 20.272], [1.38, 7.942, 20.373], [2.891, 0.677, 24.441], [3.942, 5.094, 18.332], [9.643, 2.134, 19.915], [2.889, 9.743, 22.914], [6.394, 9.741, 22.912], [2.846, 4.192, 20.749], [4.642, 3.078, 22.435], [6.089, 5.097, 16.577], [6.394, 8.369, 24.382], [9.892, 8.368, 24.393], [8.153, 8.33, 22.431], [4.367, 8.76, 18.214], [2.889, 5.93, 24.442], [5.64, 6.837, 19.448], [4.642, 0.354, 22.626], [9.889, 4.488, 22.918], [8.141, 5.606, 22.622], [6.393, 0.676, 24.44], [2.906, 9.472, 20.769], [8.336, 8.779, 20.091], [4.641, 7.076, 24.014], [0.385, 2.733, 16.485], [1.133, 8.33, 22.431], [8.144, 3.08, 22.434], [10.006, 9.75, 20.853], [6.402, 9.418, 20.691], [1.676, 1.491, 19.806], [1.141, 0.357, 22.625], [2.888, 4.489, 22.92], [4.64, 5.603, 22.628], [1.033, 3.262, 20.26], [6.304, 4.372, 20.772], [6.393, 3.118, 24.388], [7.059, 2.645, 18.634], [8.144, 0.357, 22.622], [9.836, 7.314, 20.312], [8.458, 4.867, 18.674], [1.14, 3.079, 22.438], [2.887, 8.369, 24.382], [6.391, 5.928, 24.441], [8.144, 1.824, 24.016], [6.391, 4.49, 22.917], [7.505, 3.916, 17.267], [4.642, 8.328, 22.431], [0.447, 0.921, 17.238], [1.922, 4.009, 15.901], [5.009, 6.918, 17.432], [3.141, 5.995, 13.099], [1.294, 6.321, 19.081], [9.876, 4.462, 20.817], [8.143, 7.076, 24.013], [0.289, 6.319, 16.709], [9.887, 3.116, 24.392], [10.545, 0.411, 19.217], [9.761, 6.412, 18.513], [1.138, 7.077, 24.015], [3.287, 6.945, 20.566], [9.888, 5.924, 24.443], [9.892, 9.738, 22.916], [9.891, 0.673, 24.443], [1.139, 5.605, 22.627], [4.61, 8.504, 20.232], [0.912, 3.776, 18.251], [3.23, 6.781, 16.431], [2.084, 5.38, 17.459], [2.891, 3.119, 24.393], [1.14, 1.823, 24.02], [4.32, 2.612, 15.008], [7.805, 5.709, 12.762], [8.301, 7.729, 18.28], [7.332, 7.28, 10.731], [8.598, -0.225, 18.808], [5.91, 7.876, 15.947], [0.827, 5.674, 14.248], [2.252, 9.288, 16.705], [4.502, 1.625, 20.064], [6.097, 9.083, 11.73], [5.74, 6.085, 14.272], [9.554, 8.926, 11.868], [3.65, 8.931, 12.776], [9.072, 3.437, 16.181], [7.548, 9.757, 16.61]]}, "run_times": ["melt and quench of 2 cells with the learned potential PET-MAD, 64 runs (159 atoms): 1,761 to 6,635 s each on 4 vCPUs (AMD EPYC, Intel Xeon).", "r²SCAN relaxation, 123 runs (159 atoms): 126 to 4,817 s each on 16 vCPUs (AMD EPYC, Intel Xeon).", "HSE06 single point, 4 runs (159 atoms): 655 to 1,001 s each on 16 vCPUs (Intel Xeon)."]}